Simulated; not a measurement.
{"formula": "Ta2Se3", "space_group": "C2/m", "property": "relaxed structure and formation energy", "method": {"name": "r²SCAN", "program": "dft", "known_error": "On compounds other than oxides and halides in our tests, it missed measured formation enthalpies by 0.06 eV per atom and volumes by 1.6% on average. Its competing phases and elements may have used any of our builds. Put on one zero, their energies agreed within 0.13 meV per atom in nine of ten, but about one magnetic run in fifty ended in another state."}, "notes": ["A learned potential took the relaxation's first steps, and DFT finished it. No distortion of lower symmetry was looked for, except any that an order of spins or orbitals brings, so the crystal may be unstable against one.", "The values with spin–orbit coupling rest on a further run, with no atom moved and the spins started along c. All the others leave it out.", "The hull is built from a list of measured and predicted phases of these elements, in the same method. Most of those were relaxed by a learned potential and then loosely by DFT, which in a few left the potential's cell as it was.", "In our tests the cohesive energies of 22 transition metals missed by 0.4 eV per atom on average, and a compound carries its elements' errors in proportion.", "The states at the Fermi level are averaged over about 0.1 eV.", "A label such as Ta1 counts that element's sites, in the structure's order.", "The formation energy is relative to bcc Ta and trigonal Se."], "caution": "Some of these results are doubtful; see the notes after them.", "structure": {"cell": {"a": 14.328, "b": 3.417, "c": 9.997, "beta": 122.72}, "sites": [["Ta", "4i", 0.1674, 0, 0.3802], ["Ta", "4i", 0.2551, 0, 0.1274], ["Se", "4i", 0.0948, 0, 0.8294], ["Se", "4i", 0.3715, 0, 0.4606], ["Se", "4i", 0.3764, 0, 0.8467]], "relaxed_in": "r²SCAN", "before_relaxation": {"source": "a guess, made by putting other elements into another crystal's structure, and relaxing or resizing it with learned potentials", "space_group": "C2/m", "cell": {"a": 14.096, "b": 3.436, "c": 9.999, "beta": 123.17}, "sites": [["Ta", "4i", 0.1641, 0, 0.3807], ["Ta", "4i", 0.2556, 0, 0.1251], ["Se", "4i", 0.09, 0, 0.8221], ["Se", "4i", 0.371, 0, 0.4578], ["Se", "4i", 0.3759, 0, 0.8467]]}}, "values": {"formation_energy_eV_per_atom": -0.86, "energy_above_hull_meV_per_atom": 12, "cohesive_energy_eV_per_atom": 5.56, "band_gap_eV": 0.0, "states_at_fermi_level_per_eV_per_atom": 0.33, "unenhanced_sommerfeld_coefficient_mJ_per_K2_per_mol_of_atoms": 0.77, "density_g_per_cm3": 9.66, "volume_Å3_per_atom": 20.59, "magnetic_order": "ferromagnetic", "kind_of_order_is_decided_in_this_method": false, "net_moment_μB_per_formula_unit": 0.13, "formation_energy_with_spin_orbit_eV_per_atom": -0.857, "band_gap_with_spin_orbit_eV": 0.0, "states_at_fermi_level_with_spin_orbit_per_eV_per_atom": 0.35, "dimensions_of_bonding": 3, "is_polar": false, "nearest_neighbours_Å": {"Ta–Se": 2.58}, "neighbours": {"Ta1": "6 Se (5 at 2.58 to 2.63 and 1 at 3.16 Å) and 5 Ta (2 at 2.85, 1 at 3.38 and 2 at 3.42 Å) [TaSe₆ octahedron, uneven bonds, angles 78 to 113°]", "Ta2": "6 Se at 2.59 to 2.81 Å and 5 Ta (2 at 3.00, 1 at 3.38 and 2 at 3.42 Å) [TaSe₆ octahedron, angles 80 to 109°]", "Se1": "4 Ta (2 at 2.59, 1 at 2.60 and 1 at 3.16 Å)", "Se2": "4 Ta (1 at 2.58, 2 at 2.59 and 1 at 2.81 Å)", "Se3": "4 Ta (2 at 2.63 and 2 at 2.66 Å)"}, "lowest_mixture_of_other_formulas": [{"formula": "Ta3Se4", "space_group": "P6_3/m", "share_of_atoms": 0.525, "formation_energy_eV_per_atom": -0.84, "structure_is_by_analogy": true}, {"formula": "Ta7Se12", "space_group": "C2/m", "share_of_atoms": 0.475, "formation_energy_eV_per_atom": -0.907, "structure_is_by_analogy": true}], "energy_above_that_mixture_meV_per_atom": 12}, "measured": ["Measured on Ta2Se3 (Mo2S3 type, P21/m): density 10.04 g/cm³ (X-ray density, X-ray diffraction)."], "notes_on_the_results": {"notes": ["Through its 6 Se, each Ta shares a face with 1 Ta, edges with 4 Ta, and corners with 7 Ta (Ta–Se–Ta 123 to 139°).", "The strongest bonds, judged by their lengths, form a three-dimensional network, which would be layers without the Ta–Se bonds of 3.16 Å or more.", "Another structure of this formula, one from the Materials Project in space group P2_1/m, lies 7 meV per atom above the crystal.", "The relaxed crystal is itself among the listed phases, one built by analogy with a form of Nb₂Te₃.", "The magnetic order is undecided, since the lowest states are too close to rank with confidence. DFT often gives a metal weak moments that the real one lacks, so this one's may not be real."]}, "run_times": {"relaxation_and_ground_state": ["The learned potential PET-MAD, first guess at the structure, which DFT may not use (10 atoms): 14 s on 4 vCPUs (AMD EPYC).", "r²SCAN single point, 2 runs (10 atoms): 12 s (160 k-points, light settings) and 15 s (54 k-points, spin-polarised) on 4 vCPUs (AMD EPYC).", "r²SCAN single point, 10 runs: from 7 s to 24 s (both of those: 10 atoms, 160 k-points, spin-polarised, light settings) on 16 vCPUs (AMD EPYC), summing to 2.4 min.", "r²SCAN relaxation, 3 runs (10 atoms): from 19 s (225 k-points, 7 steps) to 33 s (225 k-points, spin-polarised, 7 steps) on 16 vCPUs (AMD EPYC), summing to 79 s.", "r²SCAN single point with band energies (10 atoms, 400 k-points, bands at 320 k-points, spin-polarised): 47 s on 16 vCPUs (AMD EPYC).", "r²SCAN single point with density of states (10 atoms, 108 k-points, 864-point k-mesh for the density of states, spin-polarised): 21 s on 16 vCPUs (AMD EPYC).", "r²SCAN+SOC single point with density of states (10 atoms, 108 k-points, 864-point k-mesh for the density of states): 66 s on 16 vCPUs (AMD EPYC).", "Together these used 98 vCPU-minutes."]}}